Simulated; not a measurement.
{"formula": "C16H14OS", "space_group": "Pc", "property": "relaxed structure and formation energy", "method": {"name": "r²SCAN+rVV10", "program": "dft", "known_error": "On molecular and organic crystals with hydrogen in our tests, none with a Hubbard U, it put 14 formation energies 0.1 eV per atom below their measured enthalpies, and made volumes 5% too small, on average. Its competing phases and elements may have used any of our builds. Put on one zero, their energies agreed within 0.13 meV per atom in nine of ten, but about one magnetic run in fifty ended in another state."}, "notes": ["The hull is built from a list of measured and predicted phases of these elements, in the same method. Most of those were relaxed by a learned potential and then loosely by DFT, which in a few left the potential's cell as it was.", "The formation energy leaves out zero-point energy, which matters with so much hydrogen.", "The cohesive energy is relative to free atoms, and not to free molecules.", "An organic compound can lie far above the hull and still keep, since its bonds change only over high barriers.", "The groups are judged by their atoms' distances, and leave out bonds to metals.", "A label such as C1 counts that element's sites, in the structure's order.", "The formation energy is relative to graphite, H₂ molecules, O₂ molecules and orthorhombic S₈.", "Our list of phases has no other structure of this formula, so none was compared.", "In a crystal of molecules, the gap in r²SCAN+rVV10 was typically 35 to 45% narrower than by G₀W₀ in our tests."], "structure": {"cell": {"a": 7.876, "b": 10.598, "c": 7.823, "beta": 111.31}, "sites": [["C", "2a", 0, 0.0202, 0], ["C", "2a", 0.05, 0.3766, 0.6066], ["C", "2a", 0.0631, 0.2544, 0.1853], ["C", "2a", 0.1766, 0.0665, 0.0853], ["C", "2a", 0.2107, 0.1827, 0.1805], ["C", "2a", 0.3399, 0.3294, 0.8329], ["C", "2a", 0.4011, 0.2131, 0.2578], ["C", "2a", 0.4672, 0.3316, 0.3667], ["C", "2a", 0.5043, 0.1231, 0.2184], ["C", "2a", 0.6705, 0.347, 0.4486], ["C", "2a", 0.7593, 0.4402, 0.386], ["C", "2a", 0.776, 0.2698, 0.5918], ["C", "2a", 0.8566, 0.0925, 0.0092], ["C", "2a", 0.8879, 0.2094, 0.0993], ["C", "2a", 0.9464, 0.4557, 0.4647], ["C", "2a", 0.9645, 0.2828, 0.6712], ["H", "2a", 0.0408, 0.2206, 0.7822], ["H", "2a", 0.0863, 0.3449, 0.2542], ["H", "2a", 0.3338, 0.2278, 0.8065], ["H", "2a", 0.2946, 0.3487, 0.9468], ["H", "2a", 0.4062, 0.4126, 0.2787], ["H", "2a", 0.4099, 0.3341, 0.4755], ["H", "2a", 0.4795, 0.3622, 0.8679], ["H", "2a", 0.6508, 0.1222, 0.2589], ["H", "2a", 0.6816, 0.5021, 0.2742], ["H", "2a", 0.7105, 0.1971, 0.644], ["H", "2a", 0.7178, 0.0586, 0.9448], ["H", "2a", 0.7738, 0.2656, 0.102], ["H", "2a", 0.9762, 0.0694, 0.4283], ["H", "2a", 1.0138, 0.4706, 0.9172], ["O", "2a", 0.2332, 0.3983, 0.6737], ["S", "2a", 0.3787, -0.001, 0.0897]], "relaxed_in": "r²SCAN+rVV10", "before_relaxation": {"source": "a measured one from the Crystallography Open Database", "space_group": "Pc", "cell": {"a": 8.016, "b": 10.823, "c": 8.122, "beta": 112.56}, "sites": [["C", "2a", 0, 0.0242, 0], ["C", "2a", 0.0361, 0.3743, 0.6051], ["C", "2a", 0.0574, 0.2504, 0.1844], ["C", "2a", 0.1735, 0.0721, 0.0855], ["C", "2a", 0.205, 0.1837, 0.18], ["C", "2a", 0.3274, 0.3249, 0.8193], ["C", "2a", 0.3934, 0.2155, 0.2592], ["C", "2a", 0.4576, 0.3311, 0.3677], ["C", "2a", 0.496, 0.1302, 0.2216], ["C", "2a", 0.6595, 0.3466, 0.4502], ["C", "2a", 0.7473, 0.4346, 0.3876], ["C", "2a", 0.7648, 0.2744, 0.5913], ["C", "2a", 0.8575, 0.0925, 0.0074], ["C", "2a", 0.8852, 0.2048, 0.0973], ["C", "2a", 0.9324, 0.4492, 0.4654], ["C", "2a", 0.9504, 0.2862, 0.6698], ["H", "2a", 0.0173, 0.2357, 0.7649], ["H", "2a", 0.0753, 0.325, 0.2456], ["H", "2a", 0.3011, 0.2386, 0.7953], ["H", "2a", 0.3031, 0.3485, 0.9218], ["H", "2a", 0.4062, 0.4018, 0.2918], ["H", "2a", 0.4116, 0.3315, 0.4621], ["H", "2a", 0.4524, 0.3397, 0.842], ["H", "2a", 0.621, 0.1362, 0.2617], ["H", "2a", 0.6803, 0.4844, 0.2917], ["H", "2a", 0.7088, 0.2153, 0.6356], ["H", "2a", 0.7404, 0.0627, 0.951], ["H", "2a", 0.7866, 0.2494, 0.0987], ["H", "2a", 0.9809, 0.051, 0.4402], ["H", "2a", 0.9879, 0.4899, 0.9234], ["O", "2a", 0.2186, 0.3948, 0.6711], ["S", "2a", 0.3748, 0.0084, 0.0919]]}}, "values": {"formation_energy_eV_per_atom": -0.055, "energy_above_hull_meV_per_atom": 166, "cohesive_energy_eV_per_atom": 5.12, "band_gap_eV": 3.53, "gap_is_direct": false, "least_direct_gap_eV": 3.57, "density_g_per_cm3": 1.39, "volume_Å3_per_atom": 9.51, "magnetic_order": "none", "covalent_groups_of_non_metals_per_formula_unit": {"C16H14OS": 1}, "dimensions_of_bonding": 0, "is_polar": true, "nearest_neighbours_Å": {"C–H": 1.08, "C–C": 1.36, "C–O": 1.36, "C–S": 1.73}, "neighbours": {"C1, C3, C11, C12, C13, C14, C15 and C16": "1 H at 1.08 to 1.09 Å and 2 C at 1.38 to 1.40 Å (C–C–C 118 to 122°)", "C2": "1 O at 1.36 Å and 2 C at 1.39 Å", "C4": "2 C at 1.39 and 1.41 Å (122° apart) and 1 S at 1.73 Å", "C5, C7 and C10": "3 C at 1.36 to 1.50 Å", "C6": "3 H at 1.09 Å and 1 O at 1.43 Å", "C8": "2 H at 1.10 Å (105° apart) and 2 C at 1.50 Å (C–C–C 115°)", "C9": "1 H at 1.08 Å, 1 C at 1.36 Å and 1 S at 1.73 Å (C–C–S 114°)", "H1, H2, H3, H4, H5, H6, H7, H8, H9, H10, H11, H12, H13 and H14": "1 C at 1.08 to 1.10 Å", "O": "2 C at 1.36 and 1.43 Å (117° apart)", "S": "2 C at 1.73 Å (91° apart)"}, "lowest_mixture_of_other_formulas": [{"formula": "CH4", "space_group": "I-43m", "share_of_atoms": 0.469, "formation_energy_eV_per_atom": -0.258, "structure_is_from": "the Materials Project"}, {"formula": "C", "share_of_atoms": 0.406}, {"formula": "H2O", "space_group": "R-3", "share_of_atoms": 0.094, "formation_energy_eV_per_atom": -1.067, "structure_is_from": "the Materials Project"}, {"formula": "S", "share_of_atoms": 0.031}], "energy_above_that_mixture_meV_per_atom": 166}, "measured": ["Measured at 295 K: a = 8.016 Å, b = 10.823 Å, c = 8.122 Å and β = 112.56° (Gunasekaran et al., Acta Crystallographica E, 2010; COD 2226187). The relaxed volume is 6.5% smaller. In the measured cell, the relaxed fractional coordinates put every atom but H within 0.11 Å of its measured place, and every H within 0.32 Å. A measured place of H is often rough, above all where it was found with X-rays, which hardly see H and put it too near the atom that it is bonded to."], "notes_on_the_results": {"notes": ["DFT reaches this structure both by itself and after a learned potential has taken the relaxation's first steps. No distortion of lower symmetry was looked for, except any that an order of spins or orbitals brings, so the crystal may be unstable against one.", "Its volume ends 7% smaller than in the measured structure from which it began. The calculation leaves out thermal and zero-point expansion.", "The strongest bonds, judged by their lengths, form separate C₁₆H₁₄OS groups, and the shortest contact between those is H–H at 2.35 Å. Between atoms other than H it is C–C at 3.41 Å.", "No moments survive from a start with parallel spins.", "The band gap is indirect, from a point near k = (0.5, 0.22, 0) to a point near k = (0.13, 0.5, −0.3). The least direct gap lies at the zone-boundary point k = (0.5, 0.5, 0). Here k is in the reciprocal axes of the conventional cell."]}, "run_times": {"relaxation_and_ground_state": ["The learned potential PET-MAD, first guess at the structure, which DFT may not use (64 atoms): 47 s on 4 vCPUs (AMD EPYC).", "r²SCAN+rVV10 single point, 2 runs (64 atoms, 16 k-points, spin-polarised): 9 s each on 16 vCPUs (AMD EPYC).", "r²SCAN+rVV10 relaxation, 4 runs (64 atoms): from 15 s (12 k-points, 7 steps) to 36 s (16 k-points, 12 steps) on 16 vCPUs (AMD EPYC), summing to 1.8 min.", "r²SCAN+rVV10 single point with band energies, 3 runs (64 atoms, 20 k-points): from 14 s (bands at 10 k-points) to 33 s (bands at 60 k-points) on 16 vCPUs (AMD EPYC), summing to 76 s.", "Together these used 58 vCPU-minutes."]}}